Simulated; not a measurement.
{"formula": "LiPuOSe", "space_group": "P4/nmm", "property": "refractive index and optical absorption", "method": {"name": "r²SCAN by independent particles, moved to HSE06's gap, without excitons, local fields, phonons or spin–orbit coupling", "program": "dft"}, "notes": ["The remaining notes are on the crystal's structure and ground state.", "A partly filled 5f shell has several states in r²SCAN, and a calculation can end in one that is up to 0.1 eV per atom above the lowest, with another gap and another ranking of the magnetic orders.", "r²SCAN puts the filled 5f levels of plutonium too high and the empty ones too low, so the real gap may be much wider than r²SCAN's.", "r²SCAN can choose the wrong magnetic order, or give one to a crystal that really has none."], "caution": "Some of these results are doubtful; see the notes after them.", "values": {"refractive_index_at_589_nm": null, "onset_of_direct_absorption_at_1_per_μm_eV": null}, "structure": {"origin_choice": 2, "cell": {"a": 3.985, "c": 8.991}, "sites": [["Li", "2a", 0.75, 0.25, 0], ["Pu", "2c", 0.25, 0.25, 0.3654], ["O", "2b", 0.75, 0.25, 0.5], ["Se", "2c", 0.25, 0.25, 0.8248]], "relaxed_in": "r²SCAN", "starting_structure": "a calculated one from the Alexandria database"}, "ground_state": {"method": "r²SCAN", "program": "dft", "energy_above_hull_meV_per_atom": 2, "magnetic_order": "ferromagnetic", "kind_of_order_is_decided_in_this_method": false}, "notes_on_the_results": {"notes": ["The unshifted direct gap is under 0.15 eV. The dipoles grow as one over that gap, and a shift doesn't shrink them, so the absorption near the edge can be far too high. So none of the figures in these notes is given as a value.", "Optical spectrum by independent particles, in the DFT code with r²SCAN, without excitons, local fields, phonons or spin–orbit coupling. Every transition is moved up by 2.10 eV, which makes the least direct gap 2.23 eV, as in HSE06. That is also its band gap, to within 0.02 eV. The calculated cell, of 32 atoms, is nearly 4 copies of a smaller one, whose bands it folds together, so the least direct gap here may be an indirect gap of that smaller cell.", "The transition across r²SCAN's least direct gap is forbidden or nearly so: its Kane energy 2|p|²/m is under 0.01 eV. The first one at that point whose mean Kane energy is 1 eV or more lies 2.56 eV higher. But absorption is strong just above that gap, from transitions at other k-points, so this one doesn't describe the edge, which is given no Kane energy.", "Averaged over polarisations, absorption reaches 1 per μm (10⁴ cm⁻¹) at 2.24 eV, which is 0.02 eV above the band gap of 2.22 eV, and 10 per μm at 2.32 eV. At 589 nm (2.10 eV) there is none.", "The polarisations' onsets lie close together: their spread, from where one reaches 1 per μm to where all do, is 0.01 eV.", "Up to 9 eV, the mean ε₂, smoothed by 0.1 eV, has peaks of 5.0 at 2.7 eV, 2.1 at 4.0 eV and 7.6 at 7.4 eV.", "With the ions held, the mean permittivity is 5.87 in the static limit, for a long-wave index of 2.42 and a birefringence of 0.048. At 589 nm the mean refractive index is 2.81 (2.79 across c and 2.86 along c), with a birefringence of 0.071. The mean index rises by 0.2266 from 656 to 486 nm, for an Abbe number of 8.0, which doesn't count, since the crystal absorbs at or near those wavelengths.", "Sunlight (AM1.5G) offers 10.3 mA/cm² above the band gap of 2.22 eV, of which a film 500 nm thick on a mirror, with no reflection at its front, absorbs 9.9. With only the radiative loss of a perfect absorber with that gap, the film's efficiency would be 17.5%.", "The shift exceeds the gap that it corrects, so the strength of the absorption near the edge is uncertain. In a magnet one shift for all transitions is crude, and those within an ion's own shell, which colour many such crystals, are missing. Its magnetic order, with its orbitals, has less symmetry than the given structure, and so adds to any difference between polarisations. Domains, or warmth, would average that part out. With Pu, spin–orbit coupling could lower the edge by anything from almost nothing to about 1.2 eV, and no value from this spectrum is corrected for that. If p, d or f levels of Pu form a band edge, spin–orbit coupling mixes them, which can brighten a weak or forbidden transition, though not one that parity forbids. r²SCAN misplaces the f levels of Pu, so the transitions from or to them are unreliable.", "The order of its spins splits polarisations that the given structure makes alike, so the spread of the onsets is unsure, and the birefringence may owe something to that order.", "The remaining notes are on the crystal's structure and ground state.", "The ground state's moments on plutonium are the spins alone, without the orbital moments that spin–orbit coupling brings. The real moments on plutonium, and their order, may be quite different, or they may vanish.", "The magnetic order is undecided, since an order that lay near or below parallel spins in rougher runs has no final run on this structure.", "The ground state's band edges weren't searched for again with spin–orbit coupling, so its gap with that may be too wide."], "on_the_method": {"known_error": "Our tests don't cover a spectrum that fails its checks."}}, "run_times": {"this_property": ["HSE06 single point with band energies, 2 runs (32 atoms, 18 k-points, bands at 11 k-points, spin-polarised): 28 to 50 min each on 32 vCPUs (Intel Xeon).", "PBEsol+U single point, 3 runs (32 atoms, 4 k-points, spin-polarised): 52 s to 5.6 min each on 4 vCPUs (Intel Xeon), summing to 7.8 min.", "PBEsol+U search for the lowest filling of the orbitals (32 atoms, 4 k-points, spin-polarised, light settings): 17 min on 4 vCPUs (Intel Xeon).", "r²SCAN single point with independent-particle optics, 2 runs (32 atoms, 64 k-points, spin-polarised): 9.1 min (1 k-point for the optics, 134 empty bands) and 45 min (209 empty bands, k·p interpolation between the k-points) on 32 vCPUs.", "Together these used 72 vCPU-hours."]}}